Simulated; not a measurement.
{"formula": "LiEu4(CN2)3I3", "space_group": "P6_3/mmc", "property": "surface energy and band edges", "of": {"face": "(1 1 -2 1)", "terminations": ["N, with Eu2I at 0.12 Å beneath it as cut", "N, with I at 0.13 Å beneath it as cut"]}, "method": {"name": "r²SCAN on a slab", "program": "dft", "known_error": "Magnets with a gap are untested, and on ten faces of other crystals ionisation energies were on average 0.8 eV too low in r²SCAN and 0.4 eV off in HSE06, and up to 1.7 and 1.1 too low."}, "notes": ["The slab was started in the crystal's magnetic order, and no other was tried at the face.", "Its f electrons can settle in other orbitals than the crystal's, which isn't checked directly. In our tests that moved a metal's surface energy by about 0.1 J/m², and made an oxide's far too high.", "The band edges given are the crystal's own.", "Broken C–N bonds may be left dangling, and a face that rebonds can have a far lower energy and other band edges.", "The surface stress is rough: in our test on one face of a metal, it went from 0.8 to 1.9 N/m with the mesh and the thickness.", "The moments are sizes, for each element's outermost atoms, however deep those lie. Each is within a sphere whose radius is about 0.4 of its atom's shortest bond, so a change in that bond at the face changes the value by that alone.", "The cut breaks 7.5 Eu–I (3.45 to 3.71 Å), 6.3 Eu–N (2.57 to 2.63 Å), 1.9 Li–I (2.96 Å) and 0.6 C–N (1.23 Å) bonds per nm², besides 1.9 Eu–I (3.75 Å) contacts, for the two new faces together.", "The slab's two sides differ, so its energy and stress are their means, and any pair of numbers is in the order of the terminations.", "The slab's atoms weren't shaken in DFT, so any distortion that orders the orbitals at the face may have been missed. In our tests with a U on six faces whose ions have a choice of orbitals, shaking lowered two surface energies, by 12 and 23%.", "The slab is bare and stoichiometric. A learned potential (PET-OMat) chose its cut and starting positions, from which r²SCAN relaxed it, with its middle held. A reconstruction may have been missed.", "The remaining notes are on the crystal's structure and ground state.", "r²SCAN can make the volume of a compound of divalent Eu 5% too small.", "r²SCAN puts europium's filled 4f states too high, so the real gap may be much wider than r²SCAN's.", "The ground state's band edges weren't searched for again with spin–orbit coupling, so its gap with that may be too wide. The ground state's two gaps alone don't show whether spin–orbit coupling has inverted the bands.", "With spin–orbit coupling a gap in r²SCAN is usually too narrow, unless the bands are inverted, so it needn't be nearer the real one than the gap without.", "r²SCAN can choose the wrong magnetic order, or give one to a crystal that really has none."], "caution": "Some of these results are doubtful; see the notes after them.", "structure": {"cell": {"a": 10.698, "c": 6.769}, "sites": [["Li", "2a", 0, 0, 0], ["Eu", "2c", "1/3", "2/3", 0.25], ["Eu", "6h", 0.7868, 0.5736, 0.25], ["C", "6g", 0.5, 0, 0], ["N", "12k", 0.4342, 0.8684, 0.5241], ["I", "6h", 0.1309, 0.2618, 0.25]], "relaxed_in": "r²SCAN", "starting_structure": "a measured one from the Crystallography Open Database", "slab": {"atoms": 170, "thickness_A": 21.0, "surface_cell": {"a": 12.66, "b": 12.66, "gamma": 94.1}}}, "values": {"mean_surface_energy_J_per_m2": 0.58, "ionisation_energy_eV": [2.33, 2.87], "electron_affinity_eV": [1.86, 2.4], "work_function_eV": [2.43, 2.96], "mean_tensile_surface_stress_averaged_over_directions_N_per_m": 0.0, "outer_atoms_move_out_from_slab_middle_A": [{"N": -0.57}, {"N": -0.26}], "moment_within_spheres_of_topmost_atoms_μB": [{"Eu": {"least": 6.41, "greatest": 6.72}}, {"Eu": 6.71}], "their_moment_within_spheres_in_the_crystal_μB": [{"Eu": 6.76}, {"Eu": 6.77}]}, "ground_state": {"method": "r²SCAN", "program": "dft", "energy_above_hull_meV_per_atom": 0, "magnetic_order": "ferromagnetic"}, "notes_on_the_results": {"notes": ["Those differ slightly, which adds to the error of any difference between the runs, and can by itself fail a check.", "Relaxing moves I atoms by up to 1.5 Å, so the values are of a face that has rearranged, and may no longer end as it was cut.", "The slab has no gap. That may be because its faces have states of their own or charge passes between them, but also because its d or f electrons have filled other orbitals than in the crystal, so all its values are doubtful.", "A calculation of the band edges in HSE06 failed.", "The values leave out spin–orbit coupling, which takes the crystal's gap from 0.47 to 0.27 eV, and can move both band edges. If it inverts the bands, the real face may have states that cross the gap.", "Another cut of this face gives 0.58 J/m², as the mean of its two sides."]}, "run_times": {"this_property": ["The learned potential PET-OMat, first guess at the structure, which DFT may not use (34 atoms): 7 s on 4 vCPUs (AMD EPYC).", "The learned potential PET-OMat, screening and relaxations of candidate slabs, 7 runs: from 13 s (at most 96 atoms) to 11 min (at most 200 atoms, 7 faces) on 16 vCPUs, summing to 28 min.", "r²SCAN single point, 20 runs (spin-polarised): from 33 s (34 atoms, 81 k-points) to 14 min (68 atoms, 48 k-points, cell with vacuum) on 16 vCPUs, summing to 1.8 h.", "r²SCAN single point, 9 runs (spin-polarised, cell with vacuum): from 12 min (102 atoms, 25 k-points) to 44 min (170 atoms, 25 k-points) on 32 vCPUs, summing to 3.8 h.", "r²SCAN single point, with its SCF unconverged (102 atoms, 15 k-points, spin-polarised, cell with vacuum): 2.1 h on 16 vCPUs (AMD EPYC).", "r²SCAN single point (102 atoms, 15 k-points, spin-polarised, cell with vacuum): 6.8 h on 32 vCPUs (Intel Xeon).", "r²SCAN relaxation in a fixed cell, 7 runs (spin-polarised, cell with vacuum): from 3.5 min (68 atoms, 12 k-points, 6 steps) to 14 min (102 atoms, 9 k-points, 5 steps) on 16 vCPUs, summing to 64 min.", "r²SCAN relaxation in a fixed cell, 4 runs (spin-polarised, cell with vacuum): from 7.5 min (204 atoms, 4 k-points, 7 steps) to 37 min (170 atoms, 9 k-points, 6 steps) on 32 vCPUs, summing to 75 min.", "r²SCAN single point with band energies, 2 runs (spin-polarised): 28 s (34 atoms, 45 k-points, bands at 1 k-point) and 9.6 min (102 atoms, 48 k-points, bands at 14 k-points, cell with vacuum) on 16 vCPUs (AMD EPYC).", "r²SCAN single point with band energies (34 atoms, 12 k-points, bands at 1 k-point, spin-polarised): 32 s on 4 vCPUs (Intel Xeon).", "r²SCAN single point with band energies, 2 runs (spin-polarised, cell with vacuum): 28 min (204 atoms, 6 k-points, bands at 9 k-points) and 77 min (170 atoms, 25 k-points, bands at 14 k-points) on 32 vCPUs.", "HSE06 single point, 2 runs (spin-polarised): 51 s (34 atoms, 12 k-points) and 10 min (68 atoms, 6 k-points, cell with vacuum) on 16 vCPUs (AMD EPYC).", "HSE06 single point (102 atoms, 4 k-points, spin-polarised, cell with vacuum): 21 min on 32 vCPUs (Intel Xeon).", "HSE06 single point, with its SCF unconverged, 2 runs (102 atoms, 4 k-points, spin-polarised, cell with vacuum): 2.1 to 3.8 h each on 32 vCPUs.", "Together these used 731 vCPU-hours.", "These runs were for 6 cuts of its faces together."]}}